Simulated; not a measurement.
{"formula": "Au2Sn2Bi", "space_group": "P4/mbm", "property": "relaxed structure and formation energy", "method": {"name": "r²SCAN", "program": "our DFT code", "known_error": "On compounds other than oxides and halides in our tests, it missed measured formation enthalpies by 0.06 eV per atom and volumes by 1.6% on average. Its competing phases and elements may have used any of our builds. Put on one zero, their energies agreed within 0.13 meV per atom in nine of ten, but about one magnetic run in fifty ended in another state."}, "notes": ["A learned potential took the relaxation's first steps, and DFT finished it. No distortion of lower symmetry was looked for, except any that an order of spins or orbitals brings, so the crystal may be unstable against one.", "The values with spin–orbit coupling rest on a further run, with no atom moved. All the others leave it out. In our tests on six compounds, our DFT code and VASP differed by 0.01 eV per atom on average in the coupling's effect on the formation energy.", "The hull is built from a list of measured and predicted phases of these elements, in the same method. Most of those were relaxed by a learned potential and then loosely by DFT, which in a few left the potential's cell as it was.", "In our tests the cohesive energies of 22 transition metals missed by 0.4 eV per atom on average, and a compound carries its elements' errors in proportion.", "Without spin–orbit coupling, which lowers free atoms of Tl, Pb, Bi and Po, the cohesive energy is too high.", "The states at the Fermi level are averaged over about 0.1 eV.", "The formation energy is relative to fcc Au, grey Sn and rhombohedral Bi.", "Our list of phases has no other structure of this formula, so none was compared.", "r²SCAN puts grey tin, the reference for Sn, about 0.1 eV per atom too far below white tin, the metal (against the real difference in Mehl et al., arXiv:2010.07168). So a metal's formation energy can be about 0.1 eV too high for each Sn atom, as our fit to measured intermetallics also finds, with a wide scatter. That changes its energy above the hull only where elemental Sn is a competing phase."], "structure": {"cell": {"a": 7.911, "c": 3.811}, "sites": [["Au", "4g", 0.1306, 0.6306, 0], ["Sn", "4h", 0.3341, 0.8341, 0.5], ["Bi", "2a", 0, 0, 0]], "relaxed_in": "r²SCAN", "before_relaxation": {"source": "a calculated one from the Alexandria database", "space_group": "P4/mbm", "cell": {"a": 8.047, "c": 3.77}, "sites": [["Au", "4g", 0.1339, 0.6339, 0], ["Sn", "4h", 0.3383, 0.8383, 0.5], ["Bi", "2a", 0, 0, 0]]}}, "values": {"formation_energy_eV_per_atom": 0.051, "energy_above_hull_meV_per_atom": 155, "cohesive_energy_eV_per_atom": 3.08, "band_gap_eV": 0.0, "states_at_fermi_level_per_eV_per_atom": 0.43, "unenhanced_sommerfeld_coefficient_mJ_per_K2_per_mol_of_atoms": 1.02, "density_g_per_cm3": 11.7, "volume_Å3_per_atom": 23.85, "magnetic_order": "none", "formation_energy_with_spin_orbit_eV_per_atom": 0.068, "band_gap_with_spin_orbit_eV": 0.0, "states_at_fermi_level_with_spin_orbit_per_eV_per_atom": 0.43, "dimensions_of_bonding": 3, "is_polar": false, "nearest_neighbours_Å": {"Au–Au": 2.92, "Au–Sn": 2.97, "Au–Bi": 3.1}, "neighbours": {"Au": "1 Au at 2.92 Å, 6 Sn (2 at 2.97 and 4 at 3.03 Å) and 2 Bi at 3.10 Å", "Sn": "6 Au (2 at 2.97 and 4 at 3.03 Å) and 4 Bi at 3.51 Å", "Bi": "4 Au at 3.10 Å and 8 Sn at 3.51 Å"}, "shortest_distances_of_other_pairs_Å": {"Sn–Sn": 3.71, "Bi–Bi": 3.81}, "lowest_mixture_of_other_formulas": [{"formula": "AuSn", "space_group": "P6_3/mmc", "share_of_atoms": 0.8, "formation_energy_eV_per_atom": -0.13, "structure_is_from": "the Materials Project"}, {"formula": "Bi", "share_of_atoms": 0.2}], "energy_above_that_mixture_meV_per_atom": 155}, "notes_on_the_results": {"notes": ["No lower state came from starting with parallel or opposed spins."]}, "run_times": {"relaxation_and_ground_state": ["The learned potential PET-MAD, first guess at the structure, which DFT may not use (10 atoms): 9 s on 4 vCPUs (AMD EPYC).", "Our DFT code, r²SCAN single point, 9 runs (10 atoms): from 13 s (126 k-points, light settings) to 28 s (400 k-points) on 4 vCPUs (Intel Xeon), summing to 2.9 min.", "Our DFT code, r²SCAN single point, 3 runs (20 atoms, spin-polarised, light settings): from 9 s (72 k-points) to 16 s (80 k-points) on 16 vCPUs, summing to 40 s.", "Our DFT code, r²SCAN relaxation, 2 runs (10 atoms): 7 s (160 k-points, 6 steps) and 27 s (400 k-points, 7 steps) on 16 vCPUs.", "Our DFT code, r²SCAN single point with band energies (10 atoms, 180 k-points, bands at 118 k-points): 7 s on 16 vCPUs (AMD EPYC).", "Our DFT code, r²SCAN single point with density of states (10 atoms, 108 k-points, 864-point k-mesh for the density of states): 44 s on 4 vCPUs (Intel Xeon).", "Our DFT code, r²SCAN+SOC single point with density of states (10 atoms, 108 k-points, 864-point k-mesh for the density of states): 21 s on 16 vCPUs (AMD EPYC).", "Together these used 42 vCPU-minutes."]}}